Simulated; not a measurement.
{"formula": "Ni4Pd5", "space_group": "Immm", "property": "Bader charges", "method": {"name": "r²SCAN, with Bader's analysis of the density", "program": "our DFT code", "known_error": "In our tests on over 100 crystals, our DFT code's and VASP's mean charges of an element differed by 0.01 e in the median, and by about 0.3 e at most, in perchlorates, where our DFT code's match a calculation with all the electrons."}, "notes": ["Sites are numbered by element in the order of the structure's list, and are given only where an element's atoms differ by 0.05 e or more.", "A Bader charge is not an oxidation state: in a salt it's usually smaller, and in an alloy it also counts how the atoms share the space.", "Our own script averages the atoms' charges, and gives any maximum of the density on a bond between two like atoms of a non-metal or metalloid to those atoms.", "Electrons between the atoms, as in an electride, count as an atom's unless the density has a maximum there.", "The remaining notes are on the crystal's structure and ground state.", "r²SCAN can give a metal moments that are too large, or that the real one lacks, and can choose the wrong order."], "structure": {"cell": {"a": 2.711, "b": 8.082, "c": 10.902}, "sites": [["Ni", "8l", 0, 0.3265, 0.3345], ["Pd", "2a", 0, 0, 0], ["Pd", "4g", 0, 0.331, 0], ["Pd", "4i", 0, 0, 0.3164]], "relaxed_in": "r²SCAN", "starting_structure": "a calculated one from the Alexandria database"}, "values": {"mean_charges_e": {"Ni": 0.28, "Pd": -0.23}, "charges_of_unlike_sites_e": {"Pd1": -0.25, "Pd2": -0.19, "Pd3": -0.25}, "mean_basin_volumes_Å3": {"Ni": 11.0, "Pd": 15.1}}, "ground_state": {"method": "r²SCAN", "program": "our DFT code", "energy_above_hull_meV_per_atom": 30, "magnetic_order": "ferromagnetic"}, "run_times": {"this_property": ["Our DFT code, r²SCAN single point with Bader charges (9 atoms, 864 k-points, spin-polarised): 56 s on 16 vCPUs (AMD EPYC)."]}}